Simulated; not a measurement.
{"formula": "Y2PtZn", "space_group": "Fm-3m", "property": "plasma frequency and Fermi velocity", "method": {"name": "r²SCAN", "program": "The DFT code and BoltzTraP2 26.3.1", "known_error": "In our tests on 28 metals, its plasma frequencies missed the measured ones by 13% in the median and were mostly too high, most of all in the magnets Fe and FeSn, at 1.7 and 2.6 times the measured."}, "notes": ["BoltzTraP2 interpolated the bands from 220 irreducible k-points. The sums over the Fermi surface are at 300 K, without spin–orbit coupling. The plasma frequency is Drude's, unscreened. All electrons are taken to have one mean free path λ, which isn't calculated. Correlations that make electrons heavier are left out."], "caution": "The crystal's structure or ground state is in some doubt; see the notes after the results.", "values": {"plasma_frequency_eV": 4.17, "rms_fermi_velocity_1e5_m_per_s": 5.65, "resistivity_times_mean_free_path_1e-16_ohm_m2": 16.6}, "structure": {"cell": {"a": 7.027}, "sites": [["Y", "8c", 0.25, 0.25, 0.25], ["Pt", "4a", 0, 0, 0], ["Zn", "4b", 0.5, 0.5, 0.5]], "relaxed_in": "r²SCAN", "starting_structure": "a calculated one from the Alexandria database"}, "ground_state": {"method": "r²SCAN", "program": "dft", "energy_above_hull_meV_per_atom": 41, "magnetic_order": "none"}, "notes_on_the_results": {"notes": ["On their own k-mesh, these sums have 0.45 states per eV and atom at the Fermi level.", "The remaining notes are on the crystal's structure and ground state.", "The crystal lies 41 meV per atom above another structure of this formula, one from Alexandria in space group P2_1/m."]}, "run_times": {"this_property": ["r²SCAN single point with band energies, 5 runs (4 atoms, 8×8×8 k-mesh): from 10 s (bands at 45 k-points) to 14 s (bands at 320 k-points) on 4 vCPUs (Intel Xeon), summing to 59 s.", "BoltzTraP2, band interpolation and Boltzmann transport, 3 runs (4 atoms, 4 bands): from 8 s (84 irreducible k-points) to 10 s (45 irreducible k-points) on 4 vCPUs (AMD EPYC), summing to 26 s.", "Together these used 5.7 vCPU-minutes."]}}